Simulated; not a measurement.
{"formula": "Sc5Pd2As", "space_group": "I4/mcm", "property": "optical response and colour of a metal", "method": {"name": "r²SCAN", "program": "dft", "known_error": "In our tests on 21 metals, its reflectance near 633 nm missed the measured one by 4 percentage points in the median, but by 19 to 28 in copper, TiN and AuAl₂, and in an earlier test by 38 in VN."}, "notes": ["The spectrum is that of independent particles, without local fields or spin–orbit coupling. The free electrons' damping isn't calculated, but taken as 0.1 eV. The transitions between bands are smeared by 0.1 eV, and their lifetimes, which would smooth peaks and dips, are left out.", "A reflectance is a flat surface's at normal incidence, and the colour is that of its mirror reflection in daylight. They and ε are means over polarisations. The film is free-standing and has that mean ε, and the sunlight is AM1.5G. The sphere is far smaller than the wavelength, and a value for a range is a mean over photon energy. The dip is the lowest clear local minimum from 390 to 750 nm, and its place is only rough.", "The lowest plasmon is taken as the first energy at which ε₁ rises through zero with an ε₂ under 2, or under 5 if that zero is sharp. The strongest peak of energy loss can lie far higher. Over 8 eV ε₁ often grazes zero, so the plasmon can be many eV wide, and another zero could have counted. Its energy hasn't been tested against measurement."], "structure": {"cell": {"a": 6.856, "c": 13.599}, "sites": [["Sc", "4c", 0, 0, 0], ["Sc", "16l", 0.1599, 0.6599, 0.1515], ["Pd", "8h", 0.3603, 0.8603, 0], ["As", "4a", 0, 0, 0.25]], "relaxed_in": "r²SCAN", "starting_structure": "a guess, made by putting other elements into a structure that a learned potential had relaxed, and scaling its cell"}, "values": {"unscreened_plasma_energy_of_free_electrons_eV": 2.1, "least_unscreened_plasma_energy_over_polarisations_eV": 1.93, "polarisation_of_plasmon_and_onset": "along c", "lowest_plasmon_eV": 13.07, "interband_onset_eV": null, "reflectance_percent": {"450 nm": 36, "550 nm": 42, "633 nm": 53, "650 nm": 55}, "permittivity_at_633_nm": {"ε1": -4.1, "ε2": 12}, "dip_in_reflectance": {"wavelength_nm": 420, "reflectance_percent": 34}, "interband_ε2": {"0.5 eV": 63, "0.75 eV": 56, "1 eV": 41, "1.25 eV": 30, "1.5 eV": 22, "2 eV": 11, "3 eV": 8.6, "5 eV": 8.6}, "plasmonic_quality_−ε1/ε2_at_633_nm": 0.35, "colour_CIELAB": {"L*": 72, "a*": 7, "b*": 10, "C*": 12}, "sunlight_absorbed_by_an_opaque_piece_percent": 46, "daylight_through_a_10_nm_film_percent": 42, "width_of_hyperbolic_range_eV": 0.0, "absorption_of_a_small_sphere_in_water_um2_per_um3": {"400 to 700 nm": 21, "700 to 1350 nm": 5.9}, "mean_interband_ε2_from_800_to_2500_nm": 41}, "ground_state": {"method": "r²SCAN", "program": "dft", "energy_above_hull_meV_per_atom": 62, "magnetic_order": "none"}, "notes_on_the_results": {"notes": ["The free electrons' plasma energy is 2.10 eV (1.9 across c and 2.4 along c). The plasmon is given for light polarised along c, where the crystal conducts best. That polarisation's ε₁ first rises through zero at 1.16 eV, but with an ε₂ of 24 that is too damped to count as a plasmon. The lowest zero that is sharp, or has little loss, is the plasmon at 13.07 eV.", "Up to 8 eV, the mean ε₂ of the transitions between bands has a local peak of 13 at 3.8 eV. For light polarised along c, the ε₂ of the transitions between bands is already over 1 at 0.3 eV, the lowest energy that is looked at, so no onset is given. A clear window, in which it stays under 1 just above the plasmon, is looked for only where the plasmon lies under 5 eV.", "At 633 nm, depending on the polarisation, it reflects 50% across c and 60% along c, a contrast of 10 points.", "Between 0.5 and 5 eV, a small sphere of it in water absorbs with its most prominent peak at 2.27 eV, where its cross-section for each volume is 25 μm² per μm³ and ε is −1.5 + 7.5i for the polarisation that absorbs most. By 5 eV that cross-section has risen further, to 62. The sphere's plasmon needs ε₁ near −3.5 and a small ε₂.", "From 0.3 eV, the lowest energy that is looked at, to 0.92 eV, ε₁ is negative for one polarisation and positive for another, and that is the widest of several such stretches. But to count as hyperbolic it has to be larger in size than ε₂ in both, and no such range is 0.05 eV wide. Within that stretch it comes nearest at 0.70 eV, where ε is 19 + 63i across c and −15 + 49i along c."]}, "run_times": {"this_property": ["r²SCAN single point with independent-particle optics (16 atoms, 200 k-points, 100-point k-mesh for the optics, 269 bands, k·p interpolation between the k-points): 5.0 min on 4 vCPUs (Intel Xeon)."]}}